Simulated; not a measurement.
{"subject": "Diffusion of one Al adatom on Co(0001) under 1.5% of biaxial compression", "series": ["Adatoms on Co(0001) under 1.5% of biaxial compression, in which the adatom changes", "Al adatoms on Co(0001), under strain, in which the biaxial strain changes"], "substrate": "The cell has Co₆₄ and one adatom, in 9.91 × 9.91 Å at 60°, and is 22.0 Å high. It was cut from the hcp crystal (a = 2.516 Å in RPBE, and r²SCAN+rVV10's c/a of 1.626), with close-packed rows along x, and its lowest 32 atoms are held. In RPBE the slab's moments of over 0.3 μB are all parallel. The clean slab was relaxed in each semilocal method, also from one random shake, which found nothing lower by over 0.02 eV. No other reconstruction was tried, whatever the real face does.", "method": {"RPBE": "Plane-wave PAW in the DFT code, with a cutoff of 420 eV (the middle of a smooth one), 3 × 3 k-points centred on Γ, Gaussian smearing of 0.15 eV extrapolated to zero, and a dipole correction. Spin is collinear, with a free moment. Each site and saddle is converged to 0.03 eV/Å on DFT's own forces, and each saddle's DFT curvature along its path is negative or nearly zero, unless a doubt says otherwise. Forces had an SCF tolerance of 1e-6 eV an atom, which is looser than the default. Each energy had the default, and the program's search for lower electronic states. In a magnetic slab that search keeps the order of the slab's moments.", "r²SCAN+rVV10": "Converged in the same way at its own lattice constant (-2.1%), with a cutoff of 510 eV. RPBE's points didn't give its barriers, so it had a search of its own, from those paths.", "search": "The learned potential PET-OMat-S v1.0.0, corrected to this case's 10 RPBE points, proposed the structures. From 6 unlike places it found 2 sites and traced 1 path between sites, and 4 exchanges with one surface atom, of which DFT followed the lowest if it came within about 0.6 eV of the hops. Every energy here is DFT's, but which sites a saddle joins, and the stability of each point in other directions, rest on that corrected potential. An exchange that DFT didn't follow can still end far below the adatom's lowest site.", "left_out": "The energies have no zero-point or thermal part, and no spin–orbit coupling. The cell is neutral, and the surface has no defects but those named."}, "known_errors": ["No measurement on a strained, capped, alloyed or partly covered metal was compared. Against 87 measured barriers on flat faces, mostly of metals, r²SCAN+rVV10's median error is 26% (0.08 eV), more often too high than too low, which misses our mark of 20%. Between cases that share an adatom or a substrate and differ by over 0.1 eV, it has the right order in 169 of 186 pairs, with a mean error of 47% of the mean difference. The measurements have errors too, and those of different laboratories sometimes differ severalfold. On the 67 that all three have, the median errors are 25% in r²SCAN+rVV10, 26% in PBEsol and 19% in RPBE.", "Against 26 measured adsorption energies of metal atoms, nearly all on metals, r²SCAN+rVV10's median error is 26% (0.53 eV; always guessing the measured median gives 15%), and it binds too strongly in 21. That misses our mark of 10%.", "A harder search from other starts, begun on another potential, was made for 24 random cases of this sort. It changed none of 31 barriers by over 0.03 eV, and 2 more had a value in only one of the searches. Rearranged structures are only met by chance, and it met one over 0.1 eV below the usual search's lowest in 1 of those cases. In one its lowest site was 1.6 eV (20%) higher.", "In 15 random cases on flat metals, two more layers with a finer k-mesh and more vacuum changed barriers by a mean of 0.01 eV (2% of their mean size) and at most 0.03 eV, and adsorption energies by a mean of 0.04 eV (1% or less of their mean size) and at most 0.14 eV. In 1 case the larger cell gave no barrier. In one more the two cells' lowest sites were unlike structures, 2.8 eV apart.", "In 11 random cases on flat metals, a wider cell changed barriers by a mean of 0.01 eV (3% of their mean size) and at most 0.07 eV, and adsorption energies by a mean of 0.04 eV (1% of their mean size) and at most 0.11 eV. In one more the two cells' lowest sites were unlike structures, 1.1 eV apart."], "meanings": "An adsorption energy is from the clean slab and the free atom, and is negative where the atom binds. A barrier for hopping is the highest saddle on the lowest route that was found from the adatom's lowest site to a copy of it, less that site's energy. A structure counts as rearranged, and not as a site, if an atom of the slab has left its place, or if the adatom lies over 2 Å below where it would touch the slab from above (by covalent radii).", "energies_eV": {"barrier for hopping, in the easiest direction": {"RPBE": 0.037, "r²SCAN+rVV10": 0.149}, "adsorption energy": {"RPBE": -3.083, "r²SCAN+rVV10": -3.893}}, "rates_per_second": {"about": "At 25, 100, 250 and 400 °C, for crossing one copy of that saddle from the site that its barrier counts from, by transition-state theory with no tunnelling or recrossing. Every method takes RPBE's prefactors, which treat the adatom alone, on a held slab, as a quantum harmonic oscillator. The prefactors haven't been checked against measurements, and an error of 0.1 eV in a barrier changes a rate 49-fold at 25 °C and 5.6-fold at 400 °C.", "hopping, in the easiest direction": {"prefactor": "2.0e12, 2.0e12, 2.0e12, 2.0e12 (from vibrations of 3.0, 3.1 and 7.9 THz at the site, and 4.5 and 7.9 THz across the saddle)", "RPBE": "4.8e11, 6.4e11, 9.0e11, 1.1e12", "r²SCAN+rVV10": "6.2e9, 2.0e10, 7.5e10, 1.6e11"}}, "routes_in_RPBE": {"barrier for hopping, in the easiest direction": "Routes of this height span the whole plane. On the corrected potential one of them has 2 moves, of 1.4 and 1.4 Å, and advances by (1.2, -2.1) Å."}, "sites_and_saddles_in_RPBE": {"lowest site": {"place": "an fcc hollow (above no atom of the second layer)", "nearest_neighbours_A": "1 Co at 2.42, 2 Co at 2.43", "height_over_the_clean_slab's_outermost_atom_A": 1.94, "most_displaced_atom_of_the_slab": "Co, by 0.03 Å", "adatom's_Bader_charge_e": 0.85, "adatom's_Hirshfeld_moment_muB_along_the_top_layer's": 0.06, "change_in_the_work_function_eV": -0.4, "atoms_around_the_adatom_A": "Al 0.00 0.00 0.00; Co 1.26 0.73 -1.94; Co -1.27 0.73 -1.93; Co 0.00 -1.47 -1.93; Co 0.00 2.85 -1.92; Co 2.46 -1.43 -1.92; Co -2.47 -1.43 -1.92; Co -0.01 1.43 -3.93; Co 1.24 -0.72 -3.93; Co -1.24 -0.72 -3.93"}, "saddle of the hop": {"energy_over_the_lowest_site_eV": 0.037, "place": "a bridge", "nearest_neighbours_A": "2 Co at 2.35, 1 Co at 2.73", "height_over_the_clean_slab's_outermost_atom_A": 1.93, "most_displaced_atom_of_the_slab": "Co, by 0.07 Å", "adatom's_Bader_charge_e": 0.84, "adatom's_Hirshfeld_moment_muB_along_the_top_layer's": 0.02, "change_in_the_work_function_eV": -0.39, "adatom's_rough_share_of_the_motion_along_the_path": 0.99, "atoms_around_the_adatom_A": "Al 0.00 0.00 0.00; Co -0.78 -1.05 -1.96; Co 0.52 1.20 -1.96; Co 1.71 -0.99 -1.88; Co -1.95 1.13 -1.88; Co 2.97 1.15 -1.92; Co 0.49 -3.15 -1.92; Co -3.23 -1.00 -1.93; Co -0.75 3.30 -1.93; Co 0.49 -0.28 -3.91"}, "other site 1": {"energy_over_the_lowest_site_eV": 0.024, "place": "an hcp hollow (above an atom of the second layer)", "nearest_neighbours_A": "3 Co at 2.42", "height_over_the_clean_slab's_outermost_atom_A": 1.92, "most_displaced_atom_of_the_slab": "Co, by 0.04 Å", "adatom's_Bader_charge_e": 0.85, "adatom's_Hirshfeld_moment_muB_along_the_top_layer's": -0.01, "change_in_the_work_function_eV": -0.39, "atoms_around_the_adatom_A": "Al 0.00 0.00 0.00; Co 0.00 1.47 -1.92; Co 1.27 -0.73 -1.92; Co -1.27 -0.73 -1.92; Co 2.46 1.42 -1.90; Co -2.47 1.42 -1.90; Co 0.00 -2.85 -1.90; Co 0.00 0.00 -3.89"}}, "in_the_other_searches": {"r²SCAN+rVV10": {"lowest site": {"place": "an fcc hollow (above no atom of the second layer)", "nearest_neighbours_A": "3 Co at 2.37", "size_of_the_adatom's_moment_muB": 0.2}, "saddle of the easiest hop": {"place": "an hcp hollow (above an atom of the second layer)", "nearest_neighbours_A": "3 Co at 2.38", "size_of_the_adatom's_moment_muB": 0.18}}}, "clean_surface": {"work_function_eV": {"RPBE": 4.82, "r²SCAN+rVV10": 5.18}, "top_layer's_d_band_centre_from_the_Fermi_level_eV": {"RPBE": {"Co": -1.39}}, "largest_Hirshfeld_moment_of_an_atom_muB": {"RPBE": 1.73, "r²SCAN+rVV10": 1.85}}, "free_atom": {"moment_muB": {"RPBE": 1.0, "r²SCAN+rVV10": 1.0}}, "run_times": ["r²SCAN+rVV10 relaxation of a bulk metal in the DFT code (2 atoms): 14 s on 8 vCPUs (AMD EPYC).", "r²SCAN+rVV10 relaxation of a clean slab (64 atoms): 323 s on 16 vCPUs (AMD EPYC).", "RPBE relaxation of a bulk metal in the DFT code (2 atoms): 13 s on 8 vCPUs (AMD EPYC).", "RPBE relaxation of a clean slab, 2 runs (64 atoms): 67 to 298 s each on 16 vCPUs (Intel Xeon).", "search for sites and paths on the learned potential PET-OMat-S v1.0.0 (65 atoms): 101 s on 8 vCPUs (AMD EPYC).", "RPBE single points that steer the search in the DFT code, 3 runs (65 atoms): 48 to 178 s each on 16 vCPUs (AMD EPYC, Intel Xeon, Intel Xeon Platinum 8488C).", "search for sites and paths on the learned potential PET-OMat-S v1.0.0, corrected to the DFT points so far, 6 runs (65 atoms): 77 to 242 s each on 8 vCPUs (AMD EPYC, Intel Xeon).", "RPBE points that settle a minimum, and its search for lower states, in the DFT code, 2 runs (65 atoms): 444 to 467 s each on 16 vCPUs (Intel Xeon).", "RPBE points that settle a saddle, and its search for lower states, in the DFT code (65 atoms): 307 s on 16 vCPUs (Intel Xeon).", "RPBE single point of a clean slab, with the search for lower states, in the DFT code (64 atoms): 170 s on 16 vCPUs (AMD EPYC).", "RPBE states of a free atom in the DFT code (1 atoms): 41 s on 8 vCPUs (AMD EPYC).", "RPBE single points for the adatom's vibrations in the DFT code, 2 runs (65 atoms): 333 to 446 s each on 16 vCPUs (AMD EPYC 9755, Intel Xeon 6975P-C).", "r²SCAN+rVV10 single point of a clean slab, with the search for lower states, in the DFT code (64 atoms): 349 s on 16 vCPUs (AMD EPYC).", "r²SCAN+rVV10 states of a free atom in the DFT code (1 atoms): 249 s on 8 vCPUs (AMD EPYC).", "r²SCAN+rVV10 points that settle a minimum, and its search for lower states, in the DFT code, 2 runs (65 atoms): 377 to 609 s each on 16 vCPUs (AMD EPYC, Intel Xeon).", "r²SCAN+rVV10 points that settle a saddle, and its search for lower states, in the DFT code (65 atoms): 1,850 s on 16 vCPUs (Intel Xeon).", "r²SCAN+rVV10 single points that steer the search in the DFT code (65 atoms): 180 s on 16 vCPUs (AMD EPYC)."]}